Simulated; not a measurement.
{"formula": "NiMnTe", "space_group": "F-43m", "property": "band gap", "method": {"name": "HSE06, without phonons or spin–orbit coupling", "program": "dft", "known_error": "In our tests on 44 magnetic insulators of 3d metals, HSE06 missed the measured gap, mostly an edge of absorption, by 0.7 eV on average, and was usually too wide."}, "notes": ["The least direct gap is taken within one spin.", "Spin–orbit coupling, which is left out, may narrow or close this gap.", "In our tests on 257 tellurides, it took 0.2 eV off the gap in the median, and up to 0.6.", "HSE06's band edges were sought on its k-mesh, at points where the ground state's bands lie at or near their edges, and where its own levels pointed to a narrower gap. So a place that symmetry doesn't fix is usually taken from those bands, and is only rough.", "HSE06 can open a false gap in a magnetic chalcogenide, pnictide or intermetallic compound of V, Cr, Fe, Co or Ni that is really a metal, or make a real gap far too wide: in one of our tests three times the measured one.", "HSE06 with spin–orbit coupling isn't set up here for magnets.", "Coordinates of k are in the reciprocal axes of the conventional cell.", "The remaining notes are on the crystal's structure and ground state.", "r²SCAN can give a metal moments that are too large, or that the real one lacks, and can choose the wrong order.", "r²SCAN's large moments on Mn made several metals' volumes over 5% too large in our tests."], "caution": "The crystal's structure or ground state is in some doubt; see the notes after the results.", "structure": {"cell": {"a": 5.99}, "sites": [["Ni", "4a", 0, 0, 0], ["Mn", "4c", 0.25, 0.25, 0.25], ["Te", "4d", 0.75, 0.75, 0.75]], "relaxed_in": "r²SCAN", "starting_structure": "a calculated one from the Alexandria database"}, "values": {"band_gap_eV": 0.26, "gap_type": "indirect, but nearly direct", "valence_top_at": "near k = (0.25, 0.25, 0)", "conduction_bottom_at": "Γ", "least_direct_gap_eV": 0.28, "least_direct_gap_at": "Γ", "band_gap_with_spin_orbit_eV": null}, "ground_state": {"method": "r²SCAN", "program": "dft", "energy_above_hull_meV_per_atom": 80, "band_gap_eV": 0.0, "band_gap_with_spin_orbit_eV": 0.0, "magnetic_order": "ferromagnetic", "kind_of_order_is_decided_in_this_method": false}, "notes_on_the_results": {"notes": ["Both edges belong to the majority spin.", "The remaining notes are on the crystal's structure and ground state.", "The magnetic order is undecided, since the lowest states are too close to rank with confidence.", "The ground state's bands, in r²SCAN, touch or overlap only slightly, and that functional can close a real gap."]}, "run_times": {"this_property": ["HSE06 single point with band energies, 4 runs (3 atoms, 7×7×7 k-mesh, spin-polarised): from 23 s to 30 s (both of those: bands at 3 k-points) on 16 vCPUs, summing to 1.7 min.", "PBEsol+U single point, 2 runs (3 atoms, 4×4×4 k-mesh, spin-polarised): 4 to 5 s each on 4 vCPUs (AMD EPYC).", "PBEsol+U search for the lowest filling of the orbitals (3 atoms, 4×4×4 k-mesh, spin-polarised, light settings): 5 s on 4 vCPUs (Intel Xeon).", "Together these used 28 vCPU-minutes."]}}